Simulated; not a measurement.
{"material": "amorphous SiO₂/largely crystalline HfO₂ with an oxide layer of 50% B and 50% P", "family": "dipole layers between amorphous silica and largely crystalline hafnia", "design": {"dopant": "P", "codopant": "B", "share": 50}, "added_cations_1e14_per_cm2": {"B": 3.63, "P": 3.63}, "method": "Learned potentials made this structure. NEP89 quenched the two films, and PET-MAD relaxed them, and then, with every mass set to 25 u, melted the middle of the stack at 5000 K, held it at 3200 K for 4.5 ps, cooled it to 1400 K in 9 ps and then to 100 K, and relaxed it. r²SCAN at 500 eV (PAW, Γ point, dipole correction) then relaxed it for up to 12 steps, towards 0.12 eV/Å. Atoms tagged 0 stayed where the potentials put them, and those tagged 2 moved as one body. The undoped stacks' and crystalline oxides' values were calculated beforehand in the DFT code, with the same PAW files. A threshold shift is the vacuum step of a blank, which is the same stack with a layer of HfO₂, less this stack's. In trials with P alone, no chain of bonds joined the silica to the hafnia in 3 of 16 cells. The shift of such a cell is that of two separate faces with the oxide between them, and not of a bonded gate stack.", "check_against_measurements": "This method missed its check: for six elements, differences between mean shifts were 0.32 V off, where 0.25 was allowed and predicting no change gives 0.44. That supports a large change's direction, and not its size. The other quantities are unchecked. No measured shift was compared for B. No measured shift was compared for P.", "limits": "There is no silicon channel, gate metal or fixed charge, and the layer was put at the interface by hand. The potentials have no explicit long-range electrostatics. PET-MAD's energies favour large dipoles more than r²SCAN's do, so it probably exaggerates differences between layers. The slab's free faces can set its gap. The melt's height is fixed by an assumed volume for each oxide, which the added thickness mostly repeats.", "note": "This is one small glass. Its step scatters from glass to glass by 0.6 to 1.2 V, depending on the layer, so only the mean of many is a prediction. A state's shares are as the DFT code divides it among the atoms, and another division would give other shares.", "zero_of_the_shifts": "The blank only adds HfO₂ to HfO₂, which should shift nothing, yet its vacuum step lies 0.26 ± 0.05 V from that of the stack with no layer, for an unknown cause. So the zero of these shifts is unsure by about that much, and those from the blank were mostly more negative than the measured ones.", "threshold_shift_of_all_cells_V": {"mean": -0.343, "standard_error": 0.113, "cells": 126, "mean_from_the_stack_with_no_layer": -0.078}, "r2SCAN": {"vacuum_step_hafnia_less_silica_eV": 0.133, "slab_gap_eV": 4.1, "highest_filled_state_shares": {"Si": 0.0, "O": 0.95, "Hf": 0.05, "B": 0.0, "P": 0.0}, "lowest_empty_state_shares": {"Si": 0.25, "O": 0.74, "Hf": 0.0, "B": 0.0, "P": 0.0}, "threshold_shift_V": -1.911, "largest_force_left_eV_per_angstrom": 0.088, "dopants": {"B": {"effective_coordination_number": 2.96, "oxygen_bond_angstrom": 1.367, "share_of_its_oxygens_on_Si": 0.0, "share_of_its_oxygens_on_Hf": 0.55}, "P": {"effective_coordination_number": 3.9, "oxygen_bond_angstrom": 1.535, "share_of_its_oxygens_on_Si": 0.12, "share_of_its_oxygens_on_Hf": 0.62}}, "Si_O_Si_bridges": 47, "oxygens_on_one_Si": 2, "O_O_bonds": 0}, "structure_from_the_learned_potentials": {"cell_angstrom": [10.5, 10.5, 30.0], "elements": "Si O O Si O O O O O O O O O O Si O O O O Si O Si O Si O O O Si O O Si O Si Si O O O O O Si O O Si Si Si Si Si O O O O O O Si Si O O O Si Si Si Si O O O O O O Si Si O O O O O Hf O O Hf Hf O O O Hf Hf O Hf O Hf O O Hf O O O O O O O O O O Hf Hf O Hf O Hf Hf Hf O O Hf O O O O O O O O Hf O O O O O O Hf O O Hf O Hf Hf O Hf O Hf Hf Hf O O O B B O O P O O O O O O O O O O O O P P O P O B B", "tags": "011000001100101101111111010100100110011011101011111001101100001100000110122221121212221222111222221221211121111121112211121121211222111122212122111111111111111111111111", "positions_angstrom": [[5.218, 5.362, 8.214], [1.02, 5.894, 11.858], [8.036, 3.784, 9.488], [4.324, 3.213, 6.326], [1.137, 1.319, 6.141], [6.629, 0.207, 6.344], [0.399, 10.289, 8.296], [4.559, 6.758, 7.655], [2.412, 4.499, 10.054], [2.704, 0.923, 12.862], [2.836, 3.386, 5.684], [2.194, 7.564, 6.871], [0.753, 8.036, 10.185], [7.838, 1.337, 8.461], [1.54, 3.227, 9.541], [9.469, 5.966, 10.199], [4.456, 1.588, 6.454], [9.005, 9.207, 9.962], [5.921, 6.955, 12.088], [9.562, 1.15, 12.314], [5.385, 5.56, 9.805], [4.485, 9.758, 9.609], [3.912, 0.254, 10.731], [6.023, 2.793, 12.159], [0.028, 6.51, 5.723], [9.918, 10.102, 12.204], [10.154, 7.907, 7.876], [0.002, 6.854, 11.071], [5.563, 3.87, 5.449], [4.366, 4.037, 7.748], [1.841, 2.141, 12.21], [4.326, 9.26, 6.503], [7.028, 4.199, 6.151], [9.363, 4.68, 9.257], [9.507, 7.594, 12.104], [3.38, 8.829, 8.867], [7.637, 2.713, 6.36], [5.558, 8.78, 10.317], [5.116, 1.624, 12.776], [1.472, 2.885, 6.42], [3.585, 5.994, 11.804], [7.398, 9.173, 12.131], [5.916, 8.569, 11.883], [0.607, 7.782, 6.553], [2.337, 5.005, 11.605], [0.201, 0.11, 6.674], [8.908, 8.996, 11.593], [5.428, 4.262, 12.024], [0.328, 2.014, 12.77], [8.486, 1.106, 13.582], [4.843, 9.47, 12.766], [1.792, 2.91, 8.012], [9.182, 0.542, 6.363], [5.126, 5.718, 11.394], [7.852, 2.208, 9.835], [9.522, 5.233, 7.772], [6.492, 2.198, 10.73], [1.807, 2.009, 10.58], [10.381, 8.952, 9.108], [7.81, 1.194, 6.859], [5.103, 0.162, 6.896], [3.623, 8.076, 7.442], [10.498, 3.627, 9.686], [8.941, 1.667, 10.923], [5.194, 0.178, 8.503], [0.514, 9.245, 5.839], [6.644, 5.122, 7.446], [0.252, 3.848, 5.947], [9.777, 5.136, 6.185], [4.149, 0.392, 12.324], [2.359, 3.658, 12.535], [8.309, 4.967, 5.464], [4.018, 2.1, 16.947], [5.456, 8.519, 22.726], [5.458, 5.8, 22.541], [1.96, 7.054, 24.123], [1.959, 5.801, 22.541], [4.664, 9.909, 16.278], [6.148, 5.882, 16.876], [5.454, 1.799, 24.115], [8.912, 8.711, 19.369], [3.704, 0.506, 24.479], [3.46, 9.796, 20.907], [7.205, 9.637, 23.012], [0.207, 4.392, 23.029], [1.954, 3.274, 22.733], [2.303, 8.604, 19.858], [7.203, 2.946, 24.549], [8.953, 1.799, 24.117], [8.956, 3.277, 22.736], [8.678, 4.526, 18.764], [3.902, 3.234, 18.575], [5.744, 10.371, 18.719], [7.205, 8.201, 24.545], [1.95, 0.55, 22.528], [8.96, 5.805, 22.548], [8.953, 0.552, 22.528], [1.958, 8.521, 22.725], [0.118, 4.57, 20.977], [0.204, 2.946, 24.551], [5.454, 0.548, 22.527], [3.947, 1.863, 20.191], [3.706, 4.389, 23.022], [1.894, 1.466, 20.532], [7.499, 4.451, 16.683], [5.449, 5.645, 20.445], [3.708, 8.202, 24.544], [1.932, 5.326, 20.411], [5.658, 1.09, 17.043], [8.934, 3.52, 20.448], [6.274, 7.332, 20.129], [7.094, 4.457, 20.934], [5.457, 7.053, 24.124], [2.245, 5.855, 15.306], [7.791, 1.824, 20.31], [5.148, 4.989, 18.467], [7.203, 0.504, 24.484], [3.71, 5.757, 24.496], [7.176, 9.922, 20.791], [9.862, 0.48, 18.409], [3.451, 7.787, 15.866], [3.707, 9.637, 23.008], [4.62, 5.713, 15.621], [7.39, 9.405, 16.861], [7.207, 5.758, 24.502], [3.804, 4.514, 20.927], [8.957, 8.524, 22.734], [0.475, 9.796, 20.874], [10.065, 7.501, 18.209], [5.457, 3.273, 22.73], [0.214, 5.758, 24.505], [1.953, 1.799, 24.116], [5.361, 7.768, 17.516], [5.849, 1.09, 20.331], [6.937, 8.718, 19.018], [0.855, 6.918, 19.634], [0.208, 9.639, 23.01], [0.202, 0.504, 24.485], [8.959, 7.056, 24.13], [9.198, 0.199, 20.32], [7.206, 4.391, 23.027], [10.38, 1.956, 20.62], [3.704, 2.947, 24.545], [0.211, 8.202, 24.544], [3.491, 6.425, 15.587], [0.583, 10.42, 18.361], [7.151, 3.117, 13.338], [9.15, 3.155, 14.714], [7.902, 2.282, 14.402], [2.512, 4.509, 17.367], [7.056, 1.802, 15.541], [9.542, 3.261, 17.039], [9.46, 8.107, 16.176], [7.088, 7.263, 15.405], [2.049, 3.37, 19.591], [3.285, 8.879, 18.113], [1.738, 0.54, 18.804], [0.776, 9.058, 18.113], [5.871, 2.352, 18.622], [0.731, 3.945, 15.524], [0.408, 5.887, 17.07], [1.48, 5.043, 16.418], [7.957, 8.078, 16.351], [3.341, 6.9, 20.196], [4.203, 8.637, 16.96], [7.844, 7.111, 17.701], [8.518, 4.093, 17.507], [9.982, 3.433, 15.794]]}, "structure_after_r2SCAN": {"cell_angstrom": [10.5, 10.5, 30.0], "elements": "Si O O Si O O O O O O O O O O Si O O O O Si O Si O Si O O O Si O O Si O Si Si O O O O O Si O O Si Si Si Si Si O O O O O O Si Si O O O Si Si Si Si O O O O O O Si Si O O O O O Hf O O Hf Hf O O O Hf Hf O Hf O Hf O O Hf O O O O O O O O O O Hf Hf O Hf O Hf Hf Hf O O Hf O O O O O O O O Hf O O O O O O Hf O O Hf O Hf Hf O Hf O Hf Hf Hf O O O B B O O P O O O O O O O O O O O O P P O P O B B", "tags": "011000001100101101111111010100100110011011101011111001101100001100000110122221121212221222111222221221211121111121112211121121211222111122212122111111111111111111111111", "positions_angstrom": [[5.218, 5.362, 8.214], [0.964, 5.919, 11.852], [8.039, 3.812, 9.465], [4.324, 3.213, 6.326], [1.137, 1.319, 6.141], [6.629, 0.207, 6.344], [0.399, 10.289, 8.296], [4.559, 6.758, 7.655], [2.386, 4.588, 10.013], [2.758, 1.039, 12.862], [2.836, 3.386, 5.684], [2.194, 7.564, 6.871], [0.752, 8.045, 10.178], [7.838, 1.337, 8.461], [1.552, 3.281, 9.533], [9.438, 6.007, 10.194], [4.456, 1.588, 6.454], [9.033, 9.259, 9.978], [5.911, 6.963, 12.094], [9.528, 1.269, 12.343], [5.411, 5.6, 9.792], [4.479, 9.766, 9.62], [3.916, 0.274, 10.736], [5.948, 2.879, 11.957], [0.028, 6.51, 5.723], [9.813, 10.207, 12.29], [10.154, 7.907, 7.876], [-0.035, 6.896, 11.076], [5.563, 3.87, 5.449], [4.366, 4.037, 7.748], [1.879, 2.226, 12.186], [4.326, 9.26, 6.503], [7.028, 4.199, 6.151], [9.366, 4.705, 9.269], [9.497, 7.67, 12.103], [3.38, 8.829, 8.867], [7.637, 2.713, 6.36], [5.519, 8.769, 10.34], [5.214, 1.661, 12.706], [1.472, 2.885, 6.42], [3.52, 6.15, 11.703], [7.362, 9.24, 12.078], [5.895, 8.588, 11.914], [0.607, 7.782, 6.553], [2.313, 5.094, 11.571], [0.201, 0.11, 6.674], [8.886, 9.076, 11.612], [5.174, 4.274, 11.939], [0.353, 2.091, 12.682], [8.538, 1.473, 13.662], [4.821, 9.504, 12.772], [1.792, 2.91, 8.012], [9.182, 0.542, 6.363], [5.059, 5.784, 11.364], [7.802, 2.244, 9.803], [9.522, 5.233, 7.772], [6.338, 2.288, 10.508], [1.88, 2.074, 10.557], [10.381, 8.952, 9.108], [7.81, 1.194, 6.859], [5.103, 0.162, 6.896], [3.623, 8.076, 7.442], [10.502, 3.652, 9.695], [8.819, 1.709, 10.957], [5.194, 0.178, 8.503], [0.514, 9.245, 5.839], [6.644, 5.122, 7.446], [0.252, 3.848, 5.947], [9.777, 5.136, 6.185], [4.178, 0.446, 12.33], [2.368, 3.753, 12.499], [8.309, 4.967, 5.464], [3.766, 3.182, 16.389], [5.222, 9.654, 22.143], [5.223, 6.935, 21.958], [1.725, 8.189, 23.54], [1.724, 6.936, 21.958], [4.404, 10.946, 15.672], [5.94, 6.956, 16.309], [5.22, 2.934, 23.532], [8.68, 9.829, 18.764], [3.47, 1.641, 23.896], [3.216, 10.918, 20.316], [6.971, 10.772, 22.428], [-0.028, 5.527, 22.446], [1.719, 4.409, 22.15], [2.049, 9.735, 19.286], [6.968, 4.081, 23.966], [8.718, 2.934, 23.534], [8.721, 4.412, 22.153], [8.446, 5.673, 18.185], [3.671, 4.34, 18.008], [5.44, 11.44, 18.186], [6.971, 9.336, 23.962], [1.715, 1.685, 21.945], [8.726, 6.94, 21.964], [8.718, 1.687, 21.945], [1.724, 9.656, 22.142], [-0.114, 5.691, 20.389], [-0.031, 4.08, 23.967], [5.22, 1.683, 21.944], [3.708, 2.981, 19.631], [3.471, 5.524, 22.438], [1.655, 2.588, 19.959], [7.348, 5.583, 16.055], [5.227, 6.737, 19.873], [3.473, 9.337, 23.961], [1.688, 6.446, 19.814], [5.38, 2.125, 16.527], [8.704, 4.644, 19.871], [6.047, 8.422, 19.543], [6.858, 5.571, 20.347], [5.222, 8.188, 23.541], [2.076, 6.853, 14.663], [7.553, 2.943, 19.728], [4.959, 6.072, 17.879], [6.968, 1.639, 23.901], [3.475, 6.892, 23.913], [6.943, 11.033, 20.203], [9.629, 1.598, 17.829], [3.176, 8.807, 15.328], [3.472, 10.772, 22.424], [4.448, 6.794, 15.008], [7.105, 10.505, 16.304], [6.972, 6.893, 23.918], [3.571, 5.634, 20.328], [8.722, 9.658, 22.15], [0.234, 10.917, 20.289], [9.827, 8.622, 17.607], [5.222, 4.408, 22.147], [-0.02, 6.893, 23.922], [1.718, 2.934, 23.533], [5.11, 8.828, 16.94], [5.604, 2.197, 19.776], [6.694, 9.819, 18.453], [0.597, 8.025, 19.02], [-0.027, 10.774, 22.426], [-0.033, 1.639, 23.902], [8.724, 8.191, 23.547], [8.961, 1.325, 19.736], [6.971, 5.526, 22.444], [10.144, 3.076, 20.033], [3.469, 4.082, 23.962], [-0.024, 9.337, 23.96], [3.297, 7.466, 14.992], [0.348, 11.531, 17.777], [7.27, 3.367, 12.819], [9.17, 3.784, 14.248], [7.949, 2.839, 14.106], [2.309, 5.687, 16.822], [6.992, 2.719, 15.24], [9.362, 4.379, 16.522], [9.19, 9.263, 15.577], [6.843, 8.389, 14.811], [1.812, 4.477, 18.996], [3.037, 9.967, 17.531], [1.505, 1.629, 18.24], [0.527, 10.173, 17.5], [5.626, 3.426, 18.054], [0.577, 4.966, 15.0], [0.206, 7.031, 16.39], [1.283, 6.144, 15.821], [7.696, 9.197, 15.774], [3.071, 8.028, 19.62], [3.948, 9.687, 16.385], [7.601, 8.215, 17.109], [8.332, 5.231, 16.923], [9.873, 4.379, 15.298]]}, "run_times": ["melt and quench of 2 cells with the learned potential PET-MAD, 64 runs (168 atoms): 2,124 to 6,098 s each on 4 vCPUs (AMD EPYC, Intel Xeon).", "r²SCAN relaxation, 128 runs (168 atoms): 118 to 1,279 s each on 16 vCPUs (AMD EPYC, Intel Xeon).", "HSE06 single point, 4 runs (168 atoms): 417 to 1,063 s each on 16 vCPUs (AMD EPYC, Intel Xeon)."]}